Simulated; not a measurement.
{"molecule": "TiCl(NH2)2", "what": "The cross section and rate for the ionisation of diamidochlorotitanium by electrons, with its polarisability, in the gas", "formula": "H4ClN2Ti", "ligands": {"NH2": "amido"}, "about": "Each species is calculated as one molecule in vacuum, in its lowest form found. Molecules are chosen to fill series, and some have never been made.", "series": ["The ions of MCl(NH2)2, in the gas", "The ions of Ti(NH2)2X, in the gas", "The ions of TiClX2, in the gas", "The ions of TiClₙ(NH2)2, in the gas", "The ions of TiCl₃₋ₙ(NH2)ₙ, in the gas", "The ions of TiCl(NH2)ₙ, in the gas"], "method": {"structure": "The lowest form found of the neutral, a doublet, from starts that the learned potential OrbMol-v2 proposed. It was relaxed in ωB97X-D3(BJ), in PySCF.", "cross_section": "The binary-encounter-Bethe (BEB) model of Kim and Rudd (Phys. Rev. A 50, 3954), a formula with no fitted constant, on the binding and kinetic energies of Hartree–Fock orbitals from PySCF 2.15.1. Those are in def2-TZVP. The level with the largest share (88%) of the orbital that ωB97X-D3(BJ)'s ion lacks is moved to ωB97M-V's vertical ionisation energy, as is any that lies above that, and the others keep Hartree–Fock's energies, which are often too deep. The rates depend strongly on those levels, so they're rougher than the peak. It's the total over all the ions that a collision gives, but leaves out excitation followed by autoionisation. Orbitals of like energies are listed together. Atoms beyond Ne have that basis uncontracted, and SBKJC core potentials, after Huo and Kim (Chem. Phys. Lett. 319, 576). Ionisation from those cores is left out.", "on_G₀W₀'s_levels": "The same sum, on ωB97X-D3(BJ)'s orbitals in that basis, with their binding energies from PySCF's G₀W₀ (density-fitted, by analytic continuation), and with no level moved. Each estimates a band of the photoelectron spectrum, without spin–orbit coupling, though beyond about 20 eV a real band often breaks up into satellites. Levels that DFT puts deeper than 40 eV only keep DFT's energies, and are marked so. A level's make-up is Löwdin's, in the free atoms' orbitals. Each spin has levels of its own, which only roughly stand for the ion's multiplets.", "dipole_and_polarisability": "ωB97M-V without its VV10 term, in PySCF, with all electrons in x2c-TZVPPall and diffuse functions. The polarisability is the electronic part alone, from the dipole in small static fields."}, "checks_against_measurements": ["On 1 measured peak cross section of a transition metal's compound, BEB on Hartree–Fock's levels is off by 0.30 Å² (2.0%), but that is too few to judge. BEB on G₀W₀'s levels is off by 9.7%.", "The rates, and the cross sections away from the peak, aren't checked.", "On 23 measured first photoelectron bands of transition metals' compounds (mostly closed shells), G₀W₀ is off by a mean of 0.25 eV (2.6%) and at most 0.7 eV, which passes the limit of 5% that was set beforehand. Their deeper levels aren't checked.", "On 16 measured polarisabilities (of hydrides, halides, three metallocenes and OsO4), ωB97M-V is off by a mean of 0.31 Å³ (3.6%), which passes the limit of 6% that was set beforehand, as do its trends. It had no case like this one, so this counts as unchecked."], "doubts": ["Some of these results are doubtful; see the notes after them."], "vertical_ionisation_energy_eV": {"ωB97M-V": 7.58, "PBE0-D3(BJ)": 7.43, "r²SCAN-D4": 7.14, "B2GP-PLYP-D3(BJ)": 7.19, "CCSD(T)": 7.3}, "Hartree–Fock_orbitals_[binding_eV,kinetic_eV,electrons]": [[10.9, 38.7, 2], [11.1, 39.6, 2], [11.4, 80.4, 1, "moved to the ionisation energy"], [12.1, 22.5, 4], [13.2, 28.1, 1], [13.3, 38.1, 1], [14.5, 48.7, 2], [15.1, 42.2, 1], [15.5, 52.9, 1], [17.4, 34.9, 4], [28.4, 16.0, 2], [29.9, 50.5, 4], [48.8, 66.4, 1], [50.2, 65.0, 2], [51.7, 65.6, 2], [52.5, 65.8, 1], [80.2, 37.2, 1], [82.0, 37.3, 1], [422.5, 601.9, 4]], "BEB_cross_section_Å²": {"8 eV": 0.0262, "10 eV": 0.16, "12 eV": 0.468, "15 eV": 1.9, "20 eV": 4.56, "30 eV": 8.12, "50 eV": 11.1, "70 eV": 11.7, "100 eV": 11.5, "200 eV": 9.27, "500 eV": 5.52, "1000 eV": 3.36}, "its_peak": {"eV": 76, "Å²": 11.8}, "BEB_rate_coefficient_for_Maxwellian_electrons_m³_per_s": {"kT = 2 eV": {"value": 3.5e-16, "with_the_methods'_highest_and_lowest_ionisation_energies": [3.5e-16, 4.1e-16]}, "kT = 3 eV": {"value": 2.6e-15, "with_the_methods'_highest_and_lowest_ionisation_energies": [2.6e-15, 2.8e-15]}, "kT = 5 eV": {"value": 1.6e-14, "with_the_methods'_highest_and_lowest_ionisation_energies": [1.6e-14, 1.7e-14]}, "kT = 10 eV": {"value": 8.3e-14, "with_the_methods'_highest_and_lowest_ionisation_energies": [8.3e-14, 8.4e-14]}}, "on_G₀W₀'s_levels": {"G₀W₀_levels_[binding_eV,kinetic_eV,electrons,make-up]": [[7.7, 87.4, 1, "77% Ti 3d"], [10.1, 41.5, 3, "88% N 2p"], [10.2, 44.3, 1, "80% N 2p, 20% Ti 3d"], [11.4, 23.4, 4, "92% Cl 3p"], [12.2, 31.6, 2, "82% Cl 3p"], [13.2, 52.6, 2, "68% N 2p"], [13.7, 45.4, 2, "67% N 2p"], [16.5, 36.0, 4, "64% N 2p, 32% H 1s"], [23.7, 16.2, 2, "91% Cl 3s"], [26.1, 51.3, 4, "62% N 2s, 29% H 1s"], [43.3, 65.0, 2, "99% Ti 3p", "DFT's"], [44.4, 64.8, 4, "98% Ti 3p", "DFT's"], [69.3, 36.8, 2, "97% Ti 3s", "DFT's"], [391.5, 601.4, 4, "100% N 1s", "DFT's"]], "BEB_cross_section_Å²": {"8 eV": 0.0171, "10 eV": 0.137, "12 eV": 0.782, "15 eV": 2.63, "20 eV": 5.62, "30 eV": 9.53, "50 eV": 12.6, "70 eV": 13.3, "100 eV": 12.9, "200 eV": 10.3, "500 eV": 6.1, "1000 eV": 3.71}, "its_peak": {"eV": 74, "Å²": 13.3}, "BEB_rate_coefficient_for_Maxwellian_electrons_m³_per_s": {"kT = 2 eV": 4.7e-16, "kT = 3 eV": 3.4e-15, "kT = 5 eV": 2.1e-14, "kT = 10 eV": 9.9e-14}, "agreement": "Its first level, at 7.69 eV, is 2% above ωB97M-V's vertical ionisation energy. Its peak is 13% above that on Hartree–Fock's levels, and its rate at kT = 3 eV is 31% above theirs."}, "in_ωB97M-V": {"dipole_moment_D": 3.19, "mean_polarisability_Å³": 10.5}, "atoms_in_ωB97X-D3(BJ)_Å": "Ti 0.000 0.000 0.000; Cl -0.465 -2.153 0.421; N 1.092 0.486 -1.469; H 1.518 -0.147 -2.133; H 1.344 1.436 -1.712; N -0.689 1.375 1.106; H -1.284 1.250 1.915; H -0.515 2.363 0.975", "notes_on_the_results": {"doubts": ["CCSD(T) is unsure, since its triples move it by 0.63 eV for the vertical ionisation energy."]}, "run_times": ["ωB97X-D3(BJ) relaxations of a neutral species, with its vibrations, and its single points in four functionals and with spin–orbit coupling, and its ions at that structure, its Hartree–Fock orbitals and its dipole in small fields, in PySCF (8 atoms): 1,108 s on 4 vCPUs (AMD EPYC).", "ωB97X-D3(BJ) single points of a neutral and its cation, with the neutral's Hartree–Fock orbitals and G0W0 levels, in PySCF (8 atoms): 99 s on 4 vCPUs (Intel Xeon)."]}